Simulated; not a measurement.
{"formula": "NaPaF6", "space_group": "Fm-3m", "property": "spin–orbit splittings at the band edges", "method": {"name": "r²SCAN with spin–orbit coupling", "program": "dft", "known_error": "In our tests on 11 semiconductors with no atom heavier than tellurium, r²SCAN's split-off energies were typically 5% under the measured ones (in Carrier and Wei, arXiv:cond-mat/0403409), while its gaps are usually too narrow, and its spin splittings have had only one test against measurement (Sakano et al., arXiv:1205.3005)."}, "notes": ["The bands, and so the gap, were made self-consistent with spin–orbit coupling, with no atom moved.", "The crystal has an inversion, which with time reversal keeps every level twofold, so no band's spins are split.", "The remaining notes are on the crystal's structure and ground state.", "Few compounds of Pa have been made, so a missing competing phase is likelier than usual.", "Where empty 5f levels set the gap, that in r²SCAN can be far narrower than a hybrid functional's, and we haven't tested it against measurement.", "With spin–orbit coupling a gap in r²SCAN is usually too narrow, so it needn't be nearer the real one than the gap without."], "caution": "The crystal's structure or ground state is in some doubt; see the notes after the results.", "values": {"r²SCAN_gap_without_the_coupling_eV": 5.07, "r²SCAN_gap_with_the_coupling_eV": 4.73, "valence_top_at": "X", "conduction_bottom_at": "Γ", "valence_spin_splitting_meV": 0, "valence_spin_splitting_coefficient_α_eV_Å": 0, "conduction_spin_splitting_meV": 0, "conduction_spin_splitting_coefficient_α_eV_Å": 0}, "structure": {"cell": {"a": 8.754}, "sites": [["Na", "4a", 0, 0, 0], ["Pa", "4b", 0.5, 0.5, 0.5], ["F", "24e", 0.2599, 0, 0]], "relaxed_in": "r²SCAN", "starting_structure": "a calculated one from the Open Quantum Materials Database"}, "ground_state": {"method": "r²SCAN", "program": "dft", "energy_above_hull_meV_per_atom": 38, "magnetic_order": "none"}, "notes_on_the_results": {"notes": ["Without the coupling, the valence edge at X has three levels within 111 meV. With it, the second pair of levels there lies 78 meV lower than the first, and the third 651 meV lower. The closest fit to one threefold level has a split-off energy of 606 meV. That doesn't count as a value, since without the coupling another level lies only 248 meV beyond them, and may be among those pairs.", "Without the coupling, the conduction edge isn't a threefold level that lies clear of the other bands, so it gets no split-off energy.", "The remaining notes are on the crystal's structure and ground state.", "The crystal lies 38 meV per atom above another structure of this formula, one from our own calculations in space group P4_2/m."]}, "run_times": {"this_property": ["r²SCAN+SOC single point with band energies (8 atoms, 4×4×4 k-mesh, with a search for the band edges over many further k-points): 7 s on 16 vCPUs (Intel Xeon)."]}}